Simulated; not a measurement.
{"formula": "Ga8As7P", "space_group": "F-43m", "property": "point defect", "of": {"defect": "Mg on Ga's site", "site": ["Ga", "16e", 0.6227, 0.6227, 0.6227]}, "method": {"name": "DD-RSH-CAM supercell at one k-point, with the atoms held where r²SCAN left them after a search in PBEsol, and corrected for its size", "program": "VASP 6.6.1, with our DFT code for the band gap and the permittivities, and pydefect 0.10.1 for the correction", "known_error": "Four deep acceptors' levels were 0.4 to 1.2 eV deeper than measured."}, "notes": ["Only the nearest neighbours are listed, so longer bonds may be left out.", "A shallow level's depth isn't the hybrid's own, since the model takes its mass and permittivity from the study in r²SCAN.", "The remaining notes are on the crystal's structure and ground state.", "The gap in r²SCAN is typically 20 to 30% too narrow, by our tests."], "caution": "Some of these results are doubtful; see the notes after them.", "values": {"host_band_gap_eV": 1.63, "stable_charges": [0, -1], "transition_levels": [{"charges": "0/-1", "above_valence_band_eV": 0.03, "below_conduction_band_eV": 1.6, "kind": "shallow acceptor"}]}, "structure": {"cell": {"a": 11.278}, "sites": [["Ga", "16e", 0.1251, 0.1251, 0.1251], ["Ga", "16e", 0.6227, 0.6227, 0.6227], ["As", "4a", 0, 0, 0], ["As", "24g", -0.0001, 0.25, 0.25], ["P", "4b", 0.5, 0.5, 0.5]], "relaxed_in": "r²SCAN", "starting_structure": "an ordered model of a disordered alloy, made by putting other elements into a structure from the Materials Project or the Crystallography Open Database and relaxing it with the learned potential PET-OMat"}, "ground_state": {"method": "r²SCAN", "program": "our DFT code", "energy_above_hull_meV_per_atom": 3, "magnetic_order": "none"}, "notes_on_the_results": {"notes": ["Charges from +1 to −1 were calculated, in a supercell of 64 atoms whose images lie 11.3 Å apart. There, at one mean-value k-point, away from Γ, VASP relaxed six defect structures with PBEsol, and then, with r²SCAN, the best at each charge that the defect held. A relaxation stops, often at its first step in the second functional, once it is predicted to gain under 4 meV more in the first or 8 meV in the second, and that gain is counted. One that runs out of steps may have up to 50 meV left. The size correction (after Kumagai and Oba) uses a static permittivity of 13.2. Of two sites it is on the one that is lowest at a charge of −1, by 0.18 eV in PBEsol. Its other charges were started only there, and on another site its levels may differ.", "VASP then ran DD-RSH-CAM on two of the defect's structures and on the perfect cell, with the atoms held. Those are the states that were stable in r²SCAN or might become so, and the hybrid hasn't tested any other charge. The valence-band top is the perfect cell's highest level, moved by r²SCAN's step from its k-point to the true top, and the gap of 1.6 eV is DD-RSH-CAM's by our DFT code. DD-RSH-CAM's share of exact exchange falls from 100% at short range to 9% at long range, which is the inverse of the crystal's electronic permittivity, and is half way between at 0.4 Å.", "As the Fermi level rises through the gap, the defect's charge goes from 0 to −1. (0/−1) is shallow: no deeper state of its hole was found, and a hydrogen-like model with a calculated band mass of 0.43 free-electron masses binds it by roughly 0.034 eV. No positive state was found to be stable in the gap.", "Counting from the valence-band top, the study from r²SCAN's energies, in HSE06's gap of 1.5 eV, has (0/−1) shallow, about 0.034 eV from the valence-band top by a hydrogen-like model.", "At a charge of −1, it has 1 P at 2.47 Å and 3 As at 2.53 Å, where Ga had 1 P at 2.40 Å and 3 As at 2.46 Å.", "In DD-RSH-CAM some of the charge is in a band at a charge of 0, so that state is left out.", "These further numbers aren't settled. A state at a charge of 0 isn't counted, since some of the charge is in a band. If it is counted, then by DD-RSH-CAM's own states, at 0 and −1, (0/−1) lies 0.11 eV above the valence-band top. The energy of so spread a hole depends on the cell. At its one k-point, the perfect crystal's highest filled level lies 0.21 eV below the valence-band top, and the hole gains up to 0.15 eV by exchange with itself."]}, "run_times": {"this_property": ["Our DFT code, r²SCAN DFPT permittivity and Born charges with their ground state (16 atoms, 4×4×4 k-mesh, 7×7×7 k-mesh for the density and further k-points of its own for the field's response): 45 s on 16 vCPUs (AMD EPYC).", "Our DFT code, RPA@r²SCAN dielectric matrix at one q-point with its ground state (16 atoms, 1 k-point, 1,496 empty bands, 150 eV screening cutoff): 26 s on 16 vCPUs (AMD EPYC).", "Our DFT code, DD-RSH-CAM single point (16 atoms, 4×4×4 k-mesh): 71 s on 16 vCPUs (AMD EPYC).", "Our DFT code, r²SCAN single point (16 atoms, 3×3×3 k-mesh): 8 s on 4 vCPUs (AMD EPYC).", "Our DFT code, HSE06 single point (16 atoms, 4×4×4 k-mesh): 50 s on 16 vCPUs (AMD EPYC).", "Our DFT code, r²SCAN single point with band energies (16 atoms, 4×4×4 k-mesh, bands at 4 k-points): 12 s on 4 vCPUs (AMD EPYC).", "Our DFT code, r²SCAN DFPT Γ-point phonons, permittivity and Born charges with their ground state (16 atoms, 4×4×4 k-mesh, 7×7×7 k-mesh for the density and further k-points of its own for the field's response): 97 s on 16 vCPUs (AMD EPYC).", "pydefect, finite-size charge corrections, 6 runs: 2 to 3 s each on 4 vCPUs, summing to 13 s.", "Its runs, timed or not, include those on the perfect crystal, and the semilocal search for the defect's structures."]}}